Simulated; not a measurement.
{"formula": "TaW2MnB4", "space_group": "Pmm2", "property": "orbital make-up of the electronic states", "method": {"name": "r²SCAN, with Löwdin's projections of the states", "program": "our DFT code", "known_error": "In our tests on 61 crystals, our DFT code and VASP agreed within 0.05 eV on a centre and 1 point on a share nine times in ten, but another choice of orbitals often changes a share by 10 to 60% of itself, and typically moves a centre by 0.1 eV, or by 0.3 for an early metal's d and 0.7 for a metal's p."}, "notes": ["Our DFT code projects the states on free atoms' orbitals, made orthogonal by Löwdin's method, and our own script averages over energy, so counts and shares are approximate.", "A shell's centre is the mean energy of the middle 80% of its filled states, over all its element's atoms, and its marks are the means around their 10% and 90% points. Its count includes its share of the bonds, so a formally empty shell has one too.", "Energies are from the Fermi level, and states are counted down to −12 eV, or −17 for Ta 5d, W 5d and B 2p. A shell may have gaps between its marks, so its centre is a mean and needn't be a level. Weight in a distant band can pull a mark far out, and the centre too.", "Densities of states are of both spins, and are converged to about 5%, except beside narrow peaks and in dips. Those at the Fermi level are averaged over about 0.1 eV, so beside a steep edge they take in its tail.", "The rest of the states lies in shells that aren't named, such as most elements' outer s, or in no orbital, as between the atoms. Most metals' empty p shells aren't projected on, so their neighbours' counts and shares take in part of that weight.", "These states are calculated without spin–orbit coupling, which would split Ta 5d and W 5d.", "The remaining notes are on the crystal's structure and ground state.", "r²SCAN can give a metal moments that are too large, or that the real one lacks, and can choose the wrong order."], "caution": "The crystal's structure or ground state is in some doubt; see the notes after the results.", "structure": {"cell": {"a": 3.076, "b": 3.188, "c": 8.315}, "sites": [["Ta", "1a", 0, 0, 0], ["W", "1b", 0, 0.5, 0.4891], ["W", "1d", 0.5, 0.5, 0.7832], ["Mn", "1c", 0.5, 0, 0.2819], ["B", "1a", 0, 0, 0.6968], ["B", "1b", 0, 0.5, 0.2135], ["B", "1c", 0.5, 0, 0.5683], ["B", "1d", 0.5, 0.5, 0.0911]], "relaxed_in": "r²SCAN", "starting_structure": "a calculated one, made by putting other elements into a structure from the Materials Project or the Crystallography Open Database and relaxing it with the learned potential PET-OMat"}, "values": {"filled_shells": {"Ta 5d": {"electrons_per_atom": 4.0, "centre_eV": -4.01, "lower_mark_eV": -8.4, "upper_mark_eV": -1.1}, "W 5d": {"electrons_per_atom": 4.9, "centre_eV": -4.0, "lower_mark_eV": -8.2, "upper_mark_eV": -1.0}, "Mn 3d": {"electrons_per_atom": 5.7, "centre_eV": -2.96, "lower_mark_eV": -5.6, "upper_mark_eV": -0.9}, "B 2p": {"electrons_per_atom": 2.6, "centre_eV": -5.55, "lower_mark_eV": -9.9, "upper_mark_eV": -2.6}}, "states_at_the_fermi_level_per_eV_per_atom": 0.29, "mean_states_per_eV_per_atom_in_ranges_from_the_fermi_level": {"−1.5 to 0 eV": 0.3, "−0.3 to 0 eV": 0.27, "0 to 0.3 eV": 0.32, "0 to 1.5 eV": 0.38}, "shares_at_the_fermi_level_percent": {"W 5d": 42, "Mn 3d": 25, "Ta 5d": 17, "B 2p": 12, "the rest": 3}, "states_at_the_fermi_level_per_eV_per_atom_of_its_element": {"Ta 5d": 0.38, "W 5d": 0.49, "Mn 3d": 0.58, "B 2p": 0.069}}, "ground_state": {"method": "r²SCAN", "program": "our DFT code", "energy_above_hull_meV_per_atom": 27, "magnetic_order": "ferromagnetic", "kind_of_order_is_decided_in_this_method": false}, "notes_on_the_results": {"notes": ["Within 1.5 eV of the Fermi level the density of states, per eV and atom and averaged over about 0.1 eV, is highest (0.47) at the upper end of that range. Within 1.5 eV of the Fermi level it is lowest (0.25) at −0.80 eV.", "The remaining notes are on the crystal's structure and ground state.", "The magnetic order is undecided, since the lowest states are too close to rank with confidence."]}, "run_times": {"this_property": ["Our DFT code, r²SCAN single point with density of states (8 atoms, 660 k-points, 3,528-point k-mesh for the density of states, spin-polarised): 65 s on 16 vCPUs (AMD EPYC)."]}}